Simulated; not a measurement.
{"formula": "NaBaScBr6", "space_group": "P-31c", "property": "relaxed structure and formation energy", "method": {"name": "r²SCAN+rVV10", "program": "dft"}, "notes": ["A learned potential took the relaxation's first steps, and DFT finished it. No distortion of lower symmetry was looked for, except any that an order of spins or orbitals brings, so the crystal may be unstable against one.", "The hull is built from a list of measured and predicted phases of these elements, in the same method. Most of those were relaxed by a learned potential and then loosely by DFT, which in a few left the potential's cell as it was.", "In our tests the cohesive energies of 22 transition metals missed by 0.4 eV per atom on average, and a compound carries its elements' errors in proportion.", "The formation energy is relative to bcc Na, bcc Ba, hcp Sc (ferromagnetic in r²SCAN+rVV10, unlike the real metal; the moments lower that metal by about 40 meV per Sc atom) and solid Br₂.", "Our list of phases has no other structure of this formula, so none was compared.", "The gap of a halide in r²SCAN+rVV10 is typically 25 to 35% too narrow, by our tests."], "values": {"formation_energy_eV_per_atom": -2.065, "energy_above_hull_meV_per_atom": 55, "cohesive_energy_eV_per_atom": 3.89, "band_gap_eV": 3.7, "gap_is_direct": false, "least_direct_gap_eV": 3.73, "density_g_per_cm3": 3.75, "volume_Å3_per_atom": 33.7, "magnetic_order": "none", "dimensions_of_bonding": 3, "is_polar": false, "nearest_neighbours_Å": {"Sc–Br": 2.65, "Na–Br": 2.9, "Ba–Br": 3.21}, "neighbours": {"Na": "6 Br at 2.90 Å [NaBr₆ octahedron, angles 78 to 95°]", "Ba": "6 Br at 3.21 Å [BaBr₆ octahedron]", "Sc": "6 Br at 2.65 Å [ScBr₆ octahedron, angles 87 to 95°]", "Br": "1 Sc at 2.65 Å, 1 Na at 2.90 Å and 1 Ba at 3.21 Å"}, "lowest_mixture_of_other_formulas": [{"formula": "ScBr3", "space_group": "R-3", "share_of_atoms": 0.444, "formation_energy_eV_per_atom": -1.954, "structure_is_by_analogy": true}, {"formula": "BaBr2", "space_group": "Pnma", "share_of_atoms": 0.333, "formation_energy_eV_per_atom": -2.556, "structure_is_from": "the Materials Project"}, {"formula": "NaBr", "space_group": "Fm-3m", "share_of_atoms": 0.222, "formation_energy_eV_per_atom": -1.8, "structure_is_from": "the Materials Project"}], "energy_above_that_mixture_meV_per_atom": 55}, "structure": {"cell": {"a": 7.239, "c": 13.366}, "sites": [["Na", "2c", "1/3", "2/3", 0.25], ["Ba", "2b", 0, 0, 0], ["Sc", "2d", "2/3", "1/3", 0.25], ["Br", "12i", 0.0256, 0.3793, 0.6343]], "relaxed_in": "r²SCAN+rVV10", "before_relaxation": {"source": "a calculated one from the Alexandria database", "space_group": "P-31c", "cell": {"a": 7.395, "c": 13.612}, "sites": [["Na", "2c", "1/3", "2/3", 0.25], ["Ba", "2b", 0, 0, 0], ["Sc", "2d", "2/3", "1/3", 0.25], ["Br", "12i", 0.0308, 0.3791, 0.6361]]}}, "notes_on_the_results": {"notes": ["Through its 6 Br, Na shares edges with 3 Sc, and corners with 6 Ba. Through its 6 Br, Ba shares corners with 6 Na and 6 Sc. Through its 6 Br, Sc shares edges with 3 Na, and corners with 6 Ba.", "No moments survive from a start with parallel spins.", "The band gap is indirect, from a point near k = (0.17, 0.17, 0) to M. At their nearest, the two edges' k-points lie 0.29 Å⁻¹ apart. The least direct gap lies at Γ. Here k is in the reciprocal axes of the conventional cell."], "on_the_method": {"known_error": "On compounds with a large volume per atom in our tests, it missed measured formation enthalpies by 0.06 eV per atom and volumes by 1.7% on average. Its competing phases and elements may have used any of our builds. Put on one zero, their energies agreed within 0.13 meV per atom in nine of ten, but about one magnetic run in fifty ended in another state."}}, "run_times": {"relaxation_and_ground_state": ["r²SCAN+rVV10 single point, 2 runs (18 atoms): 8 s (75 k-points) and 13 s (32 k-points, spin-polarised) on 16 vCPUs (Intel Xeon).", "r²SCAN+rVV10 relaxation (18 atoms, 32 k-points, 5 steps): 12 s on 16 vCPUs (Intel Xeon).", "r²SCAN+rVV10 single point with band energies, 3 runs (18 atoms, 32 k-points): from 8 s (bands at 22 k-points) to 11 s (bands at 29 k-points) on 16 vCPUs (Intel Xeon), summing to 27 s.", "Together these used 16 vCPU-minutes."]}}